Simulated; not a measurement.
{"series": "Permittivity and gap: Ruddlesden–Popper Sr₅Ti₄O₁₃ with 1 La for Sr and 1 M for Ti in 2 formula units, in the lowest arrangement found, stress-free", "what_changes": "M", "about": "These values are gathered from the members' own records, and the series may have further members that aren't given here. A pair of members is compared in the methods that have both. The methods disagree on it if two put it in opposite orders, each by more than any stated margin, and it's otherwise too close to tell if one is within that margin. Signs are counted likewise. A percentage is null where the mean size is within the margin. Agreement between methods doesn't show that they're right.", "quantities": [{"quantity": "1000 over the mean static permittivity", "methods_and_checks": ["DFT in VASP at 0 K, in small ordered cells, from structures that the learned potential PET-MAD proposed. Each functional has its own relaxations. A ferroelectric cell's permittivity is that of one frozen domain. So a dopant or strain that makes it more polar can lower it here, and yet raise it at room temperature, by bringing the Curie point nearer. No such permittivity has a check against measurements. Of the checks against measurements that bear on such cells, r²SCAN+rVV10 passed 2 and missed 3, as the members' records say. It missed the check of changes with doping and alloying. A doped cell is one arrangement in one shape of cell, either of which can decide the sign of a change."], "members": [{"member": "Al", "note": "As the cell repeats, its added La and Al atoms form endless rows of sites under 4 Å apart. By formal charges, its ions' shifts give a polarisation in µC/cm² of 1.2 in r²SCAN+rVV10, 2 in PBEsol and 1.1 in the LDA. Its own record lists a doubt.", "r²SCAN+rVV10": 8.0, "PBEsol": 7.0, "LDA": 10.0}, {"member": "Sc", "note": "As the cell repeats, its added La and Sc atoms form endless rows of sites under 4 Å apart. By formal charges, its ions' shifts give a polarisation in µC/cm² of 3.3 in r²SCAN+rVV10, 5.2 in PBEsol and 3.4 in the LDA. Its own record lists a doubt.", "r²SCAN+rVV10": 4.5, "PBEsol": 9.6, "LDA": 8.9}], "agreement": {"margin": 0.3, "all methods": {"on_each_member's_sign": {"agree": 2, "disagree": 0}, "on_each_pair's_order": {"agree": 0, "disagree": 1}}, "PBEsol against r²SCAN+rVV10": {"on_each_member's_sign": {"agree": 2, "disagree": 0}, "on_each_pair's_order": {"agree": 0, "disagree": 1}, "mean_difference": 2.05, "mean_absolute_difference_as_percent_of_the_mean_size": 48.8, "mean_absolute_difference_in_changes_between_members_as_percent_of_their_mean_size": 174.3}, "LDA against r²SCAN+rVV10": {"on_each_member's_sign": {"agree": 2, "disagree": 0}, "on_each_pair's_order": {"agree": 1, "disagree": 0}, "mean_difference": 3.2, "mean_absolute_difference_as_percent_of_the_mean_size": 51.2, "mean_absolute_difference_in_changes_between_members_as_percent_of_their_mean_size": 68.6}}}, {"quantity": "the permittivity between fields of ±1 MV/cm along the most polarisable axis", "methods_and_checks": ["DFT in VASP at 0 K, in small ordered cells, from structures that the learned potential PET-MAD proposed. Each functional has its own relaxations. Of the checks against measurements that bear on such cells, r²SCAN+rVV10 passed none and missed 1, as the members' records say. A doped cell is one arrangement in one shape of cell, either of which can decide the sign of a change."], "members": [{"member": "Al", "note": "As the cell repeats, its added La and Al atoms form endless rows of sites under 4 Å apart. The field switches it in PBEsol. Its own record lists a doubt.", "r²SCAN+rVV10": 114.0, "PBEsol": 135.0, "LDA": 106.0}, {"member": "Sc", "note": "As the cell repeats, its added La and Sc atoms form endless rows of sites under 4 Å apart. The field switches it in PBEsol. Its own record lists a doubt.", "r²SCAN+rVV10": 144.0, "PBEsol": 157.0, "LDA": 124.0}], "agreement": {"margin": 3.7, "all methods": {"on_each_member's_sign": {"agree": 2, "disagree": 0}, "on_each_pair's_order": {"agree": 1, "disagree": 0}}, "PBEsol against r²SCAN+rVV10": {"on_each_member's_sign": {"agree": 2, "disagree": 0}, "on_each_pair's_order": {"agree": 1, "disagree": 0}, "mean_difference": 17.0, "mean_absolute_difference_as_percent_of_the_mean_size": 13.2, "mean_absolute_difference_in_changes_between_members_as_percent_of_their_mean_size": 26.7}, "LDA against r²SCAN+rVV10": {"on_each_member's_sign": {"agree": 2, "disagree": 0}, "on_each_pair's_order": {"agree": 1, "disagree": 0}, "mean_difference": -14.0, "mean_absolute_difference_as_percent_of_the_mean_size": 10.9, "mean_absolute_difference_in_changes_between_members_as_percent_of_their_mean_size": 40.0}}}, {"quantity": "the gap, in eV", "methods_and_checks": ["DFT in VASP at 0 K, in small ordered cells, from structures that the learned potential PET-MAD proposed. Each functional has its own relaxations, but for the hybrids and any G₀W₀, which are on the r²SCAN+rVV10 structures. Of the checks against measurements that bear on such cells, HSE06 passed 1 and missed none, as the members' records say. A doped cell is one arrangement in one shape of cell, either of which can decide the sign of a change."], "members": [{"member": "Al", "note": "As the cell repeats, its added La and Al atoms form endless rows of sites under 4 Å apart. Its own record lists a doubt.", "r²SCAN+rVV10": 2.06, "PBEsol": 1.69, "LDA": 1.66, "HSE06": 3.18, "dielectric-dependent hybrid": 3.28}, {"member": "Sc", "note": "As the cell repeats, its added La and Sc atoms form endless rows of sites under 4 Å apart. Its own record lists a doubt.", "r²SCAN+rVV10": 2.29, "PBEsol": 1.93, "LDA": 1.83, "HSE06": 3.41, "dielectric-dependent hybrid": 3.49}], "agreement": {"margin": 0.02, "all methods": {"on_each_member's_sign": {"agree": 2, "disagree": 0}, "on_each_pair's_order": {"agree": 1, "disagree": 0}}, "PBEsol against r²SCAN+rVV10": {"on_each_member's_sign": {"agree": 2, "disagree": 0}, "on_each_pair's_order": {"agree": 1, "disagree": 0}, "mean_difference": -0.365, "mean_absolute_difference_as_percent_of_the_mean_size": 16.8, "mean_absolute_difference_in_changes_between_members_as_percent_of_their_mean_size": 4.3}, "LDA against r²SCAN+rVV10": {"on_each_member's_sign": {"agree": 2, "disagree": 0}, "on_each_pair's_order": {"agree": 1, "disagree": 0}, "mean_difference": -0.43, "mean_absolute_difference_as_percent_of_the_mean_size": 19.8, "mean_absolute_difference_in_changes_between_members_as_percent_of_their_mean_size": 26.1}, "HSE06 against r²SCAN+rVV10": {"on_each_member's_sign": {"agree": 2, "disagree": 0}, "on_each_pair's_order": {"agree": 1, "disagree": 0}, "mean_difference": 1.12, "mean_absolute_difference_as_percent_of_the_mean_size": 51.5, "mean_absolute_difference_in_changes_between_members_as_percent_of_their_mean_size": 0.0}, "dielectric-dependent hybrid against r²SCAN+rVV10": {"on_each_member's_sign": {"agree": 2, "disagree": 0}, "on_each_pair's_order": {"agree": 1, "disagree": 0}, "mean_difference": 1.21, "mean_absolute_difference_as_percent_of_the_mean_size": 55.6, "mean_absolute_difference_in_changes_between_members_as_percent_of_their_mean_size": 8.7}}}]}